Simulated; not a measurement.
{"formula": "CsBa(BH4)3", "space_group": "P2_12_12", "property": "relaxed structure and formation energy", "method": {"name": "r²SCAN", "program": "dft", "known_error": "On compounds other than oxides and halides in our tests, it missed measured formation enthalpies by 0.06 eV per atom and volumes by 1.6% on average. Its competing phases and elements may have used any of our builds. Put on one zero, their energies agreed within 0.13 meV per atom in nine of ten, but about one magnetic run in fifty ended in another state."}, "notes": ["The hull is built from a list of measured and predicted phases of these elements, in the same method. Most of those were relaxed by a learned potential and then loosely by DFT, which in a few left the potential's cell as it was.", "The formation energy leaves out zero-point energy, which matters with so much hydrogen.", "A label such as B1 counts that element's sites, in the structure's order.", "The formation energy is relative to bcc Cs, bcc Ba, α-rhombohedral B and H₂ molecules.", "The gap in r²SCAN is typically 20 to 30% too narrow, by our tests."], "caution": "Some of these results are doubtful; see the notes after them.", "structure": {"cell": {"a": 8.026, "b": 8.139, "c": 6.489}, "sites": [["Cs", "2a", 0, 0, 0.0469], ["Ba", "2b", 0, 0.5, 0.4957], ["B", "2b", 0, 0.5, 0.9965], ["B", "4c", 0.169, 0.833, 0.5903], ["H", "4c", 0.0324, 0.7948, 0.6549], ["H", "4c", 0.0692, 0.604, 0.1031], ["H", "4c", 0.1053, 0.4318, 0.8898], ["H", "4c", 0.1798, 0.8041, 0.4049], ["H", "4c", 0.1852, 0.9796, 0.6205], ["H", "4c", 0.2219, 0.2549, 0.3204]], "relaxed_in": "r²SCAN", "before_relaxation": {"source": "a guess, made by putting other elements into another crystal's structure, and relaxing or resizing it with learned potentials", "space_group": "P2_12_12", "cell": {"a": 8.033, "b": 8.169, "c": 6.515}, "sites": [["Cs", "2a", 0, 0, 0.0583], ["Ba", "2b", 0, 0.5, 0.4981], ["B", "2b", 0, 0.5, 0.9997], ["B", "4c", 0.1681, 0.8315, 0.5896], ["H", "4c", 0.0368, 0.7918, 0.667], ["H", "4c", 0.0698, 0.6032, 0.1056], ["H", "4c", 0.1051, 0.4319, 0.8937], ["H", "4c", 0.1699, 0.7986, 0.406], ["H", "4c", 0.1826, 0.9783, 0.6131], ["H", "4c", 0.2173, 0.2583, 0.3271]]}}, "values": {"formation_energy_eV_per_atom": -0.466, "energy_above_hull_meV_per_atom": 0, "cohesive_energy_eV_per_atom": 3.37, "band_gap_eV": 6.5, "gap_is_direct": false, "least_direct_gap_eV": 6.52, "density_g_per_cm3": 2.47, "volume_Å3_per_atom": 12.47, "magnetic_order": "none", "dimensions_of_bonding": 3, "is_polar": false, "nearest_neighbours_Å": {"B–H": 1.21, "Ba–H": 2.63, "Cs–H": 3.05}, "neighbours": {"Cs": "12 H at 3.05 to 3.29 Å", "Ba": "12 H at 2.63 to 2.92 Å", "B1 and B2": "4 H at 1.21 to 1.23 Å", "H1, H2, H3, H5 and H6": "1 B at 1.21 to 1.23 Å, 1 Ba at 2.63 to 2.91 Å and 1 Cs at 3.05 to 3.29 Å", "H4": "1 B at 1.23 Å, 2 Ba at 2.92 and 3.09 Å and 1 Cs at 3.17 Å"}, "shortest_distances_of_other_pairs_Å": {"Ba–B": 3.04, "Cs–B": 3.53}, "lowest_mixture_of_other_formulas": [{"formula": "Ba(BH4)2", "space_group": "Pbcn", "share_of_atoms": 0.647, "formation_energy_eV_per_atom": -0.462, "structure_is_from": "the Materials Project"}, {"formula": "CsBH4", "space_group": "F-43m", "share_of_atoms": 0.353, "formation_energy_eV_per_atom": -0.46, "structure_is_from": "the Materials Project"}], "energy_above_that_mixture_meV_per_atom": -4}, "notes_on_the_results": {"notes": ["DFT reaches this structure both by itself and after a learned potential has taken the relaxation's first steps. No distortion of lower symmetry was looked for, except any that an order of spins or orbitals brings, so the crystal may be unstable against one.", "Through its 12 H, Ba shares edges with 6 B. Through its 4 H, each B shares edges with 2 Ba. That count leaves out Cs.", "Another structure of this formula, one built by analogy with a form of CsSrB₃H₁₂, in space group P2_1, is level with the crystal, and has nearly the same volume.", "No moments survive from a start with parallel spins.", "The band gap is indirect, from the zone-boundary point k = (0, 0, 0.5) to a point near k = (0, 0.27, 0). The least direct gap lies at a point near k = (0, 0.25, 0). Here k is in the reciprocal axes of the conventional cell."]}, "run_times": {"relaxation_and_ground_state": ["The learned potential PET-MAD, first guess at the structure, which DFT may not use (34 atoms): 18 s on 4 vCPUs (Intel Xeon).", "r²SCAN single point, 2 runs (34 atoms, 24 k-points, spin-polarised): 32 to 34 s each on 4 vCPUs (AMD EPYC).", "r²SCAN single point (34 atoms, 96 k-points): 12 s on 16 vCPUs (Intel Xeon).", "r²SCAN relaxation, 2 runs (34 atoms): 9 s (3×3×3 k-mesh, 4 steps) and 13 s (24 k-points, 6 steps) on 16 vCPUs (AMD EPYC).", "r²SCAN single point with band energies, 2 runs (34 atoms, 24 k-points): 11 s (bands at 33 k-points) and 15 s (bands at 58 k-points) on 16 vCPUs (AMD EPYC).", "Together these used 22 vCPU-minutes."]}}